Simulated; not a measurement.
{"formula": "Co2Ni", "space_group": "C2/m", "property": "band gap", "method": {"name": "HSE06, without phonons or spin–orbit coupling", "program": "dft", "known_error": "In our tests HSE06 closed several narrow gaps, of up to 0.3 eV, and an optical one of 0.75 eV. A zero can also be false where the real crystal has a lower symmetry."}, "notes": ["The remaining notes are on the crystal's structure and ground state.", "r²SCAN puts the magnetic metals Cr, Fe and Co too low in energy beside many of their compounds, so one that has been made can seem unstable, most of all where that element is among its competing phases.", "r²SCAN can give a metal moments that are too large, or that the real one lacks, and can choose the wrong order."], "values": {"band_gap_eV": 0.0}, "structure": {"cell": {"a": 9.082, "b": 2.459, "c": 5.883, "beta": 104.46}, "sites": [["Co", "4i", 0.0292, 0, 0.3063], ["Co", "4i", 0.3617, 0, 0.9723], ["Ni", "4i", 0.3062, 0, 0.3603]], "relaxed_in": "r²SCAN", "starting_structure": "a calculated one from the Alexandria database"}, "ground_state": {"method": "r²SCAN", "program": "dft", "energy_above_hull_meV_per_atom": 34, "band_gap_eV": 0.0, "magnetic_order": "ferromagnetic"}, "notes_on_the_results": {"notes": ["Neither spin has a gap at the Fermi level in HSE06.", "The remaining notes are on the crystal's structure and ground state.", "Another structure of this formula, one from Alexandria in space group Cmcm, lies 19 meV per atom below the crystal."]}, "run_times": {"this_property": ["HSE06 single point with band energies (6 atoms, 240 k-points, bands at 12 k-points, spin-polarised): 56 s on 16 vCPUs (AMD EPYC).", "HSE06 single point (6 atoms, 240 k-points, spin-polarised): 43 s on 16 vCPUs (AMD EPYC).", "Together these used 26 vCPU-minutes."]}}